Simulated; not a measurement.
{"formula": "GeSi64", "space_group": "P-43m", "property": "surface energy and work function", "of": {"face": "(1 1 1)", "terminations": ["16 Si, with 15 Si at 0.78 Å beneath it as cut", "Ge, with 16 Si at 0.79 Å beneath it as cut"]}, "method": {"name": "r²SCAN on a slab", "program": "dft", "known_error": "In our r²SCAN tests, work functions were 0.2 eV too low on average and up to 0.7 (37 faces of 16 crystals), and five elements' mean surface energies within 21% of measurement; compounds' are untested."}, "notes": ["The surface stress is rough: in our test on one face of a metal, it went from 0.8 to 1.9 N/m with the mesh and the thickness.", "The cut breaks 7.7 Si–Si (2.35 to 2.44 Å) and 1.9 Ge–Si (2.50 to 2.78 Å) bonds per nm², for the two new faces together.", "The slab's two sides differ, so its energy and stress are their means, and any pair of numbers is in the order of the terminations.", "The slab is bare and stoichiometric. A learned potential (PET-OMat) chose its cut and starting positions, from which r²SCAN relaxed it, with its middle held. A reconstruction may have been missed, and no other thickness was tried."], "caution": "Some of these results are doubtful; see the notes after them.", "values": {"mean_surface_energy_J_per_m2": 1.42, "work_function_eV": [4.79, 4.73], "mean_tensile_surface_stress_averaged_over_directions_N_per_m": 0.4, "outer_atoms_move_out_from_slab_middle_A": [{"Si": {"least": -0.51, "greatest": 0.38}}, {"Ge": 1.02}]}, "structure": {"cell": {"a": 10.92}, "sites": [["Ge", "1a", 0, 0, 0], ["Si", "4e", 0.1324, 0.1324, 0.1324], ["Si", "4e", 0.2563, 0.2563, 0.2563], ["Si", "4e", 0.6249, 0.6249, 0.6249], ["Si", "4e", 0.7496, 0.7496, 0.7496], ["Si", "6f", 0.2546, 0, 0], ["Si", "6g", 0.2504, 0.5, 0.5], ["Si", "12h", 0.2504, 0.5, 0], ["Si", "12i", 0.1264, 0.1264, 0.6239], ["Si", "12i", 0.3765, 0.3765, 0.1245]], "relaxed_in": "r²SCAN", "starting_structure": "a calculated one from the Open Quantum Materials Database", "slab": {"atoms": 130, "thickness_A": 12.6, "surface_cell": {"a": 15.44, "b": 15.44, "gamma": 60.0}}}, "ground_state": {"method": "r²SCAN", "program": "dft", "energy_above_hull_meV_per_atom": 70, "magnetic_order": "none"}, "notes_on_the_results": {"notes": ["Relaxing moves Ge atoms by up to 1.0 Å, so the values are of a face that has rearranged, and may no longer end as it was cut.", "Another cut of this face gives 1.4 J/m², as the mean of its two sides.", "The remaining notes are on the crystal's structure and ground state.", "The ground state's Fermi level lies about 0.3 eV above a gap of about 0.8 eV, with 2 electrons between them for every 65 atoms."]}, "run_times": {"this_property": ["The learned potential PET-OMat, first guess at the structure, which DFT may not use (65 atoms): 10 s on 4 vCPUs (AMD EPYC).", "The learned potential PET-OMat, screening and relaxations of candidate slabs, 6 runs: from 8 s (at most 112 atoms) to 9.2 min (at most 200 atoms, 6 faces) on 16 vCPUs, summing to 16 min.", "r²SCAN relaxation in a fixed cell, 6 runs (cell with vacuum): from 73 s (65 atoms, 16 k-points, 7 steps) to 5.5 min (130 atoms, 12 k-points, 11 steps) on 16 vCPUs, summing to 18 min.", "r²SCAN single point, 9 runs: from 44 s (65 atoms, 150 k-points) to 2.0 min (130 atoms, 20 k-points, cell with vacuum) on 16 vCPUs (AMD EPYC), summing to 13 min.", "r²SCAN single point with band energies (65 atoms, 25 k-points, bands at 14 k-points, cell with vacuum): 92 s on 16 vCPUs (AMD EPYC).", "Together these used 13 vCPU-hours.", "These runs were for 6 cuts of its faces together."]}}